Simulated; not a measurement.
{"formula": "K2TiSb2S6", "space_group": "C2/m", "property": "effective masses", "method": {"name": "r²SCAN+rVV10 without spin–orbit coupling or phonons, as the bare bands' conductivity masses, averaged over each edge's carriers at 300 K", "program": "The DFT code and BoltzTraP2 26.3.1"}, "notes": ["A carrier's mass is the harmonic mean over directions.", "The distance to the next band is the least at one k-point, among the states within 0.1 eV of the edge.", "Coordinates of k are in the reciprocal axes of the conventional cell.", "The remaining notes are on the crystal's structure and ground state.", "Without spin–orbit coupling, a narrow gap in r²SCAN+rVV10 of a compound of Sb, Te, Hg or Tl can be too wide as well as too narrow."], "caution": "Some of these results are doubtful; see the notes after them.", "values": {"electron_mass_mₑ": 3.3, "electron_masses_by_direction_mₑ": {"along a": 1.8, "along b": 3.2, "normal to the ab plane": 30}, "electron_density_of_states_mass_mₑ": 7.4, "effective_density_of_conduction_states_at_300_K_per_cm3": 5.1e+20, "conduction_bottom_at": "zone-boundary point k = (0, 1, 0.5)", "distance_to_the_next_conduction_band_eV": 0.03, "hole_mass_mₑ": 0.27, "hole_masses_by_direction_mₑ": {"along b": 0.14, "along a": 0.26, "normal to the ab plane": 6.9}, "hole_density_of_states_mass_mₑ": 1.1, "effective_density_of_valence_states_at_300_K_per_cm3": 2.8e+19, "valence_top_at": "zone-boundary point k = (0.5, 0.5, 0)", "distance_to_the_next_valence_band_eV": 1.36}, "structure": {"cell": {"a": 6.689, "b": 11.44, "c": 7.696, "beta": 107.78}, "sites": [["K", "4g", 0, 0.1735, 0], ["Ti", "2c", 0, 0, 0.5], ["Sb", "4h", 0, 0.3319, 0.5], ["S", "4i", 0.2349, 0, 0.309], ["S", "8j", 0.2219, 0.1531, 0.6934]], "relaxed_in": "r²SCAN+rVV10", "starting_structure": "a calculated one from the Alexandria database"}, "ground_state": {"method": "r²SCAN+rVV10", "program": "dft", "energy_above_hull_meV_per_atom": 27, "magnetic_order": "none"}, "notes_on_the_results": {"on_the_method": {"known_error": "We have no test on bands as narrow as its electrons', whose masses depend strongly on the functional, and whose real carriers often hop as small polarons, while in our tests the holes' masses of nine semiconductors were 13% off HSE06's."}}, "run_times": {"this_property": ["r²SCAN+rVV10 single point with band energies, 6 runs (11 atoms, 100 k-points): from 7 s (bands at 63 k-points) to 17 s (bands at 320 k-points) on 16 vCPUs, summing to 67 s.", "r²SCAN+rVV10 single point with band energies (11 atoms, 100 k-points, bands at 1 k-point): 24 s on 4 vCPUs (Intel Xeon).", "BoltzTraP2, band interpolation and Boltzmann transport (11 atoms, 4 bands, 768 irreducible k-points): 25 s on 4 vCPUs (AMD EPYC).", "Together these used 21 vCPU-minutes."]}}